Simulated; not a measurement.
{"formula": "Ni3Cu4Ge2", "space_group": "P-62m", "property": "electric field gradients and quadrupole couplings", "method": {"name": "r²SCAN", "program": "our DFT code", "known_error": "In our tests on 74 crystals, 83 quadrupole couplings of various elements lay typically 10% from the measured ones, and within 25% four times in five, though small ones can be far off."}, "notes": ["The gradients are for atoms at rest. Vzz is the tensor's principal value of largest size. A coupling is the size of eQVzz/h, for the isotope's tabulated quadrupole moment Q (Stone, IAEA, INDC(NDS)-0833, 2021). A site's number counts its element's sites in the structure's order.", "The gradient at Ni is less sure than the known error says. In our repeats of gradients over 0.3 × 10²¹ V/m² that passed our other checks, our DFT code's and VASP's sizes differed by over a quarter at 17 of 48 sites of Ni and 12 of 44 of Ir, against 4% of all others."], "caution": "Some of these results are doubtful; see the notes after them.", "structure": {"cell": {"a": 6.794, "c": 2.644}, "sites": [["Ni", "3f", 0.3751, 0, 0], ["Cu", "1a", 0, 0, 0], ["Cu", "3g", 0.7061, 0, 0.5], ["Ge", "2d", "1/3", "2/3", 0.5]], "relaxed_in": "r²SCAN", "starting_structure": "a calculated one from the Alexandria database"}, "values": {"sites": {"Ni": {"Vzz_1e21_V_per_m2": 3.28, "asymmetry": 0.74, "isotope": "61Ni", "quadrupole_coupling_size_MHz": 12.8, "highest_NQR_line_MHz": 6.98}, "Cu1": {"Vzz_1e21_V_per_m2": 1.92, "asymmetry": 0.0, "Vzz_axis": "along c (towards a neighbouring Cu)", "isotope": "63Cu", "quadrupole_coupling_size_MHz": 10.2, "highest_NQR_line_MHz": 5.12}, "Cu2": {"Vzz_1e21_V_per_m2": 1.52, "asymmetry": 0.44, "Vzz_axis": "at right angles to c", "isotope": "63Cu", "quadrupole_coupling_size_MHz": 8.09, "highest_NQR_line_MHz": 4.17}, "Ge": {"Vzz_1e21_V_per_m2": 8.03, "asymmetry": 0.0, "isotope": "73Ge", "quadrupole_coupling_size_MHz": 38.1, "highest_NQR_line_MHz": 6.34}}}, "ground_state": {"method": "r²SCAN", "program": "our DFT code", "energy_above_hull_meV_per_atom": 102, "magnetic_order": "none"}, "notes_on_the_results": {"notes": ["By Löwdin's projections, Cu1's d orbitals hold 9.80 electrons, and dxy + dx²−y² − (dxz + dyz)/2 − dz² is 0.00, with z along the axis of Vzz; Cu2's d orbitals hold 9.75 electrons, and dxy + dx²−y² − (dxz + dyz)/2 − dz² is +0.05, with z along the axis of Vzz. These counts move charge from anions to cations, so they compare only between sites with like neighbours, and to about 0.03 electron. A positive imbalance makes Vzz more positive, but uneven p orbitals, which aren't counted, often outweigh it.", "At Ni and Ge, a coarser mesh of k-points may change the gradient by up to a quarter, or by 0.04 × 10²¹ V/m² where it is small."]}, "run_times": {"this_property": ["Our DFT code, r²SCAN single point with electric field gradients (9 atoms, 4,464 k-points): 58 s on 16 vCPUs (Intel Xeon).", "Our DFT code, r²SCAN single point with electric field gradients (9 atoms, 2,400 k-points): 3.7 min on 4 vCPUs (Intel Xeon).", "Our DFT code, r²SCAN single point (9 atoms, 1,216 k-points): 81 s on 4 vCPUs (Intel Xeon).", "Together these used 36 vCPU-minutes."]}}